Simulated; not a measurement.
{"formula": "ScZrRuGa", "space_group": "P4mm", "property": "electric field gradients and quadrupole couplings", "method": {"name": "r²SCAN", "program": "dft", "known_error": "In our tests on 74 crystals, 83 quadrupole couplings of various elements lay typically 10% from the measured ones, and within 25% four times in five, though small ones can be far off."}, "notes": ["The gradients are for atoms at rest. Vzz is the tensor's principal value of largest size. A coupling is the size of eQVzz/h, for the isotope's tabulated quadrupole moment Q (Stone, IAEA, INDC(NDS)-0833, 2021)."], "caution": "Some of these results are doubtful; see the notes after them.", "values": {"sites": {"Sc": {"Vzz_1e21_V_per_m2": -0.18, "asymmetry": 0.0, "isotope": "45Sc", "quadrupole_coupling_size_MHz": 0.937, "highest_NQR_line_MHz": 0.201}, "Zr": {"Vzz_1e21_V_per_m2": 0.49, "asymmetry": 0.0, "isotope": "91Zr", "quadrupole_coupling_size_MHz": 2.1, "highest_NQR_line_MHz": 0.631}, "Ru": {"Vzz_1e21_V_per_m2": 2.75, "asymmetry": 0.0, "isotope": "101Ru", "quadrupole_coupling_size_MHz": 30.6, "highest_NQR_line_MHz": 9.18}, "Ga": {"Vzz_1e21_V_per_m2": -0.63, "asymmetry": 0.0, "Vzz_axis": "along c", "isotope": "69Ga", "quadrupole_coupling_size_MHz": 2.6, "highest_NQR_line_MHz": 1.3}}}, "structure": {"cell": {"a": 3.274, "c": 6.637}, "sites": [["Sc", "1a", 0, 0, 0], ["Zr", "1a", 0, 0, 0.4742], ["Ru", "1b", 0.5, 0.5, 0.2364], ["Ga", "1b", 0.5, 0.5, 0.7425]], "relaxed_in": "r²SCAN", "starting_structure": "a calculated one from the Alexandria database"}, "ground_state": {"method": "r²SCAN", "program": "dft", "energy_above_hull_meV_per_atom": 49, "magnetic_order": "none"}, "notes_on_the_results": {"notes": ["By Löwdin's projections, Ga's p orbital along the axis of Vzz holds 0.92 electrons, and the two across it 0.82 each on average. These counts move charge from anions to cations, so they compare only between sites with like neighbours, and to about 0.03 electron. In our tests an imbalance of under 0.2 electron followed the gradient poorly.", "At Sc, Zr and Ru, a coarser mesh of k-points may change the gradient by up to a quarter, or by 0.04 × 10²¹ V/m² where it is small."]}, "run_times": {"this_property": ["r²SCAN single point with electric field gradients (4 atoms, 13,824 k-points): 24 s on 16 vCPUs (AMD EPYC).", "r²SCAN single point with electric field gradients (4 atoms, 5,408 k-points): 40 s on 4 vCPUs (AMD EPYC).", "r²SCAN single point (4 atoms, 2,800 k-points): 30 s on 4 vCPUs (AMD EPYC).", "Together these used 11 vCPU-minutes."]}}